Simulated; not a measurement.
{"formula": "Sc4FeIn", "space_group": "C2/c", "property": "magnetic ordering temperature, exchange couplings and magnons", "method": {"name": "r²SCAN linear response, with a classical Monte Carlo", "program": "The DFT code and UppASD 6.0.2"}, "notes": ["The spins are turned slightly, with all the electrons free to relax, and the energy is mapped on E = −Σ J e·e over pairs of unit vectors, so a positive J favours parallel spins.", "The model leaves out anisotropy, which can hold a collinear order against a small gain.", "The Curie–Weiss temperature is much rougher than an ordering temperature, and can have the wrong sign where couplings compete.", "A coupling's neighbours are the number of such pairs that an atom of its first site has, on average.", "An element's sites are numbered as they come in the structure.", "The remaining notes are on the crystal's structure and ground state.", "r²SCAN puts the magnetic metals Cr, Fe and Co too low in energy beside many of their compounds, so one that has been made can seem unstable, most of all where that element is among its competing phases.", "r²SCAN can give a metal moments that are too large, or that the real one lacks, and can choose the wrong order."], "caution": "The crystal's structure or ground state is in some doubt; see the notes after the results.", "values": {"curie_temperature_K": null, "mean_field_temperature_K": null, "curie_weiss_temperature_K": 484, "model_keeps_the_order": false, "magnon_bandwidth_meV": null, "mean_spins_by_hirshfeld_partitioning_μB": {"Fe": 1.71}, "chief_couplings": [{"pair": "Fe–Fe", "distance_Å": 2.75, "neighbours": 2, "J_meV": 48.1}, {"pair": "Fe–Fe", "distance_Å": 5.5, "neighbours": 2, "J_meV": 10.7}, {"pair": "Fe–Fe", "distance_Å": 7.48, "neighbours": 4, "J_meV": 0.9}, {"pair": "Fe–Fe", "distance_Å": 7.48, "neighbours": 2, "J_meV": 0.0}, {"pair": "Fe–Fe", "distance_Å": 7.51, "neighbours": 2, "J_meV": -2.3}, {"pair": "Fe–Fe", "distance_Å": 7.8, "neighbours": 2, "J_meV": 5.4}]}, "structure": {"cell": {"a": 8.257, "b": 12.486, "c": 5.497, "beta": 109.25}, "sites": [["Sc", "8f", 0.1088, 0.1683, 0.0564], ["Sc", "8f", 0.2206, 0.4252, 0.3632], ["Fe", "4e", 0, 0.0009, 0.25], ["In", "4e", 0, 0.6291, 0.25]], "relaxed_in": "r²SCAN", "starting_structure": "a calculated one from the Alexandria database"}, "ground_state": {"method": "r²SCAN", "program": "dft", "energy_above_hull_meV_per_atom": 100, "magnetic_order": "ferrimagnetic", "kind_of_order_is_decided_in_this_method": false}, "notes_on_the_results": {"notes": ["In this calculation it is a metal. The moments on Sc1 (0.69 μB) and Sc2 (0.61 μB) count as induced, and not as spins. Induced moments are by Hirshfeld's partitioning. The spins of Fe are given the atoms' own moments, by Hirshfeld's partitioning, since the DFT code's figure for the moment that turns with each is much smaller, or of the other sign. The magnons depend on that choice, and are rough.", "All of one atom's couplings add up to: Fe +125 meV. The model fades them out between 12 and 24 Å, and each sum is of the faded ones, though the chief couplings are given whole.", "Cooled in UppASD, the model ends in a spiral with a period of about 25 Å, 2.4 meV per spin below this order. That gain is 3.6% of the cooled state's energy. In that state the Fe–Fe pairs at 7.48 Å that are parallel in this order have a mean cosine of +0.02, and the Fe–Fe pairs at 7.51 Å that are parallel in this order have a mean cosine of −0.07.", "In a classical Monte Carlo (UppASD) the cooled state orders at 217 K, against 502 K in mean field. Since that state isn't the collinear order that was calculated, neither of its temperatures is given as a value.", "The response is on a k-mesh of 360 points, with a smearing of 0.1 eV.", "A metal's distant couplings converge slowly. In our test on 142 metals of up to 16 atoms, by the force theorem, a k-mesh 1.5 times as fine, with the couplings faded out by 36 Å, changed the mean-field temperature by a median 1%. It changed those stiffnesses and magnon speeds that we would give as values by a median 3%, and one in ten by over 14%, and it reversed the order's stability against small turns in 9 of the metals.", "The remaining notes are on the crystal's structure and ground state.", "The magnetic order is undecided, since the lowest states are too close to rank with confidence."]}, "run_times": {"this_property": ["r²SCAN single point (12 atoms, 75 k-points, spin-polarised, light settings): 24 s on 4 vCPUs (AMD EPYC).", "r²SCAN single point with exchange couplings (12 atoms, 360 k-points, spin-polarised): 25 min on 16 vCPUs (Intel Xeon).", "UppASD, classical Heisenberg Monte Carlo temperature scan with the model's ground state (2 spins and 424 couplings per cell, supercells of some thousands of spins): 4.4 min on 2 vCPUs (AMD EPYC).", "Together these used 6.7 vCPU-hours."]}}